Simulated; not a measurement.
{"formula": "RuSb", "space_group": "Pnma", "property": "surface energy and work function", "of": {"face": "(0 0 1)", "termination": "Sb, with Ru at 0.83 Å beneath it as cut"}, "method": {"name": "r²SCAN on a slab", "program": "dft", "known_error": "In our r²SCAN tests, work functions were 0.2 eV too low on average and up to 0.7 (37 faces of 16 crystals), and five elements' mean surface energies within 21% of measurement; compounds' are untested."}, "notes": ["The surface stress is rough: in our test on one face of a metal, it went from 0.8 to 1.9 N/m with the mesh and the thickness.", "The cut breaks 17.8 Ru–Sb (2.62 to 2.73 Å) and 8.9 Sb–Sb (3.22 Å) bonds per nm², for the two new faces together.", "The slab is bare and stoichiometric. A learned potential (PET-OMat) chose its cut and starting positions, from which r²SCAN relaxed it. A reconstruction may have been missed, and no other thickness was tried.", "The values leave out spin–orbit coupling."], "values": {"surface_energy_J_per_m2": 1.48, "work_function_eV": 4.62, "tensile_surface_stress_averaged_over_directions_N_per_m": 0.6, "outer_atoms_move_out_from_slab_middle_A": {"Sb": -0.1}}, "structure": {"cell": {"a": 5.884, "b": 3.808, "c": 6.606}, "sites": [["Ru", "4c", 0.0049, 0.25, 0.2077], ["Sb", "4c", 0.2007, 0.25, 0.5819]], "relaxed_in": "r²SCAN", "starting_structure": "a measured one from the Crystallography Open Database", "slab": {"atoms": 16, "thickness_A": 13.2, "surface_cell": {"a": 3.81, "b": 5.88, "gamma": 90.0}}}, "ground_state": {"method": "r²SCAN", "program": "dft", "energy_above_hull_meV_per_atom": 65, "magnetic_order": "none"}, "run_times": {"this_property": ["The learned potential PET-OMat, first guess at the structure, which DFT may not use (8 atoms): 8 s on 4 vCPUs (Intel Xeon).", "The learned potential PET-OMat, screening and relaxations of candidate slabs, 4 runs (at most 112 atoms): from 40 s (1 face) to 2.7 min (13 faces) on 16 vCPUs (AMD EPYC), summing to 4.8 min.", "r²SCAN relaxation in a fixed cell, 4 runs (cell with vacuum): from 22 s (16 atoms, 70 k-points, 6 steps) to 2.4 min (48 atoms, 30 k-points, 7 steps) on 16 vCPUs (AMD EPYC), summing to 4.2 min.", "r²SCAN single point, 8 runs: from 13 s (8 atoms, 1,500 k-points) to 2.0 min (48 atoms, 75 k-points, cell with vacuum) on 16 vCPUs (AMD EPYC), summing to 5.0 min.", "Together these used 3.7 vCPU-hours.", "These runs were for 4 cuts of its faces together."]}}